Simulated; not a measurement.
{"formula": "LaRh6In5", "space_group": "Cmmm", "property": "Bader charges", "method": {"name": "r²SCAN, with Bader's analysis of the density", "program": "our DFT code", "known_error": "In our tests on over 100 crystals, our DFT code's and VASP's mean charges of an element differed by 0.01 e in the median, and by about 0.3 e at most, in perchlorates, where our DFT code's match a calculation with all the electrons."}, "notes": ["Sites are numbered by element in the order of the structure's list, and are given only where an element's atoms differ by 0.05 e or more.", "A Bader charge is not an oxidation state: in a salt it's usually smaller, and in an alloy it also counts how the atoms share the space.", "Our own script averages the atoms' charges, and gives any maximum of the density on a bond between two like atoms of a non-metal or metalloid to those atoms.", "Electrons between the atoms, as in an electride, count as an atom's unless the density has a maximum there."], "structure": {"cell": {"a": 4.535, "b": 13.657, "c": 6.77}, "sites": [["La", "2a", 0, 0, 0], ["Rh", "4l", 0, 0.5, 0.269], ["Rh", "8n", 0, 0.1713, 0.2606], ["In", "2d", 0, 0, 0.5], ["In", "4i", 0, 0.3289, 0], ["In", "4j", 0, 0.334, 0.5]], "relaxed_in": "r²SCAN", "starting_structure": "a calculated one from the Alexandria database"}, "values": {"mean_charges_e": {"La": 1.32, "Rh": -0.71, "In": 0.59}, "charges_of_unlike_sites_e": {"In1": 0.6, "In2": 0.5, "In3": 0.68}, "mean_basin_volumes_Å3": {"La": 18.1, "Rh": 18.7, "In": 15.8}}, "ground_state": {"method": "r²SCAN", "program": "our DFT code", "energy_above_hull_meV_per_atom": 40, "magnetic_order": "none"}, "run_times": {"this_property": ["Our DFT code, r²SCAN single point with Bader charges (12 atoms, 432 k-points): 17 s on 16 vCPUs (AMD EPYC)."]}}